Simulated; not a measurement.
{"formula": "RuSbTe", "space_group": "P2_1", "property": "effective masses", "method": {"name": "r²SCAN without spin–orbit coupling or phonons, as the bare bands' conductivity masses, averaged over each edge's carriers at 300 K", "program": "The DFT code and BoltzTraP2 26.3.1", "known_error": "We have no test on the edges of a gap that may lie between d levels, whose masses depend strongly on the functional."}, "notes": ["A carrier's mass is the harmonic mean over directions.", "The distance to the next band is the least at one k-point, among the states within 0.1 eV of the edge.", "Spin–orbit coupling on its heavy atoms can change the masses markedly.", "Coordinates of k are in the reciprocal axes of the conventional cell."], "caution": "Some of these results are doubtful; see the notes after them.", "values": {"electron_mass_mₑ": 1.7, "electron_masses_by_direction_mₑ": {"along b": 1.4, "at 5° from [10−1]": 1.4, "at 5° from [101]": 2.9}, "electron_density_of_states_mass_mₑ": 5.8, "effective_density_of_conduction_states_at_300_K_per_cm3": 3.5e+20, "conduction_bottom_at": "zone-boundary point k = (0.5, 0.5, −0.5)", "distance_to_the_next_conduction_band_eV": 0.0, "hole_mass_mₑ": 1.3, "hole_masses_by_direction_mₑ": {"at 2° from a": 0.92, "along b": 1.1, "at 2° from the normal to the ab plane": 3.5}, "hole_density_of_states_mass_mₑ": 1.5, "effective_density_of_valence_states_at_300_K_per_cm3": 4.7e+19, "valence_top_at": "zone-boundary point k = (0.5, 0, 0)", "distance_to_the_next_valence_band_eV": 0.16}, "structure": {"cell": {"a": 6.656, "b": 6.569, "c": 6.74, "beta": 114.35}, "sites": [["Ru", "2a", 0.223, 0, 0.4596], ["Ru", "2a", 0.2279, 0.5, 0.9573], ["Sb", "2a", 0.1496, 0.8532, 0.0784], ["Sb", "2a", 0.3554, 0.3592, 0.3706], ["Te", "2a", 0.1552, 0.6339, 0.5729], ["Te", "2a", 0.352, 0.1285, 0.8739]], "relaxed_in": "r²SCAN", "starting_structure": "a calculated one from the Alexandria database"}, "ground_state": {"method": "r²SCAN", "program": "dft", "energy_above_hull_meV_per_atom": 11, "magnetic_order": "none"}, "notes_on_the_results": {"notes": ["Two bands meet at the conduction bottom, to within 5 meV.", "HSE06 puts the conduction bottom near k = (0.19, 0.43, 0.23), so the electrons' masses may differ from these.", "The remaining notes are on the crystal's structure and ground state.", "The crystal lies 11 meV per atom above another structure of this formula, one from our own calculations in space group P2_1/c.", "Without spin–orbit coupling, a narrow gap in r²SCAN of a compound of Sb, Te, Hg or Tl can be too wide as well as too narrow."]}, "run_times": {"this_property": ["r²SCAN single point with band energies, 6 runs (12 atoms, 96 k-points): from 14 s (bands at 65 k-points) to 42 s (bands at 320 k-points) on 16 vCPUs (AMD EPYC), summing to 3.1 min.", "r²SCAN single point with band energies (12 atoms, 96 k-points, bands at 1 k-point): 28 s on 4 vCPUs (AMD EPYC).", "BoltzTraP2, band interpolation and Boltzmann transport (12 atoms, 6 bands, 765 irreducible k-points): 42 s on 4 vCPUs (AMD EPYC).", "Together these used 54 vCPU-minutes."]}}